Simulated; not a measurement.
{"material": "amorphous SiO₂/largely crystalline HfO₂ with an oxide layer of 50% Ge and 50% Lu", "family": "dipole layers between amorphous silica and largely crystalline hafnia", "design": {"dopant": "Ge", "codopant": "Lu", "share": 50}, "added_cations_1e14_per_cm2": {"Ge": 3.63, "Lu": 3.63}, "method": "Learned potentials made this structure. NEP89 quenched the two films, and PET-MAD relaxed them, and then, with every mass set to 25 u, melted the middle of the stack at 5000 K, held it at 3200 K for 4.5 ps, cooled it to 1400 K in 9 ps and then to 100 K, and relaxed it. r²SCAN at 500 eV (PAW, Γ point, dipole correction) then relaxed it for up to 12 steps, towards 0.12 eV/Å. Atoms tagged 0 stayed where the potentials put them, and those tagged 2 moved as one body. The undoped stacks' and crystalline oxides' values were calculated beforehand in the DFT code, with the same PAW files. A threshold shift is the vacuum step of a blank, which is the same stack with a layer of HfO₂, less this stack's.", "check_against_measurements": "This method missed its check: for six elements, differences between mean shifts were 0.32 V off, where 0.25 was allowed and predicting no change gives 0.44. That supports a large change's direction, and not its size. The other quantities are unchecked. No measured shift was compared for Ge. No measured shift was compared for Lu.", "limits": "There is no silicon channel, gate metal or fixed charge, and the layer was put at the interface by hand. The potentials have no explicit long-range electrostatics. PET-MAD's energies favour large dipoles more than r²SCAN's do, so it probably exaggerates differences between layers. The slab's free faces can set its gap. The melt's height is fixed by an assumed volume for each oxide, which the added thickness mostly repeats.", "note": "This is one small glass. Its step scatters from glass to glass by 0.6 to 1.2 V, depending on the layer, so only the mean of many is a prediction. A state's shares are as the DFT code divides it among the atoms, and another division would give other shares.", "zero_of_the_shifts": "The blank only adds HfO₂ to HfO₂, which should shift nothing, yet its vacuum step lies 0.26 ± 0.05 V from that of the stack with no layer, for an unknown cause. So the zero of these shifts is unsure by about that much, and those from the blank were mostly more negative than the measured ones. This layer's mean shift is negative from the blank and positive from the stack with no layer, so the calculation doesn't show which way it moves a threshold.", "threshold_shift_of_all_cells_V": {"mean": -0.124, "standard_error": 0.075, "cells": 124, "mean_from_the_stack_with_no_layer": 0.142}, "r2SCAN": {"vacuum_step_hafnia_less_silica_eV": -2.435, "slab_gap_eV": 3.375, "highest_filled_state_shares": {"Si": 0.03, "O": 0.91, "Hf": 0.0, "Ge": 0.0, "Lu": 0.06}, "lowest_empty_state_shares": {"Si": 0.01, "O": 0.58, "Hf": 0.11, "Ge": 0.25, "Lu": 0.04}, "threshold_shift_V": 0.809, "largest_force_left_eV_per_angstrom": 0.114, "dopants": {"Ge": {"effective_coordination_number": 3.91, "oxygen_bond_angstrom": 1.755, "share_of_its_oxygens_on_Si": 0.21, "share_of_its_oxygens_on_Hf": 0.43}, "Lu": {"effective_coordination_number": 4.76, "oxygen_bond_angstrom": 2.172, "share_of_its_oxygens_on_Si": 0.38, "share_of_its_oxygens_on_Hf": 0.38}}, "Si_O_Si_bridges": 40, "oxygens_on_one_Si": 16, "O_O_bonds": 0}, "structure_from_the_learned_potentials": {"cell_angstrom": [10.5, 10.5, 29.0], "elements": "Si Si O O Si O O Si O Si Si Si O O O O Si Si O O O O Si O O O O O Si O Si O O O O O Si O Si O Si O O O O O O O O O Si O Si Si Si Si O Si O O O O O Si Si O O O O O O Si O O O O O O Hf O O O O O Hf O O Hf O Hf O O Hf O O O Hf Hf O Hf Hf O O Hf O O O O Hf Hf O Hf Hf Hf O O O O Hf O O O O O O O Hf O Hf Hf O O Hf O O O O Hf Hf Hf O Hf O O Ge O O O Lu Ge Lu Ge O O O Lu O O O O O Lu Ge O O O", "tags": "1001111011100101110100101010010110101001110001111110100011100001001110101122122121122222211111211212222112122221212111122211111121222121212111221111111111111111111111", "positions_angstrom": [[9.001, 4.112, 15.775], [10.06, 7.42, 6.276], [2.42, 7.739, 7.414], [3.613, 8.127, 9.762], [1.165, 1.445, 19.005], [0.609, 3.421, 9.447], [6.111, 5.558, 10.195], [6.4, 3.985, 6.822], [5.851, 10.482, 10.794], [2.486, 1.562, 12.003], [8.244, 2.277, 11.374], [7.18, 6.887, 5.97], [9.618, 8.591, 7.328], [1.628, 0.891, 13.237], [2.889, 2.609, 8.338], [0.679, 9.528, 9.798], [0.505, 3.482, 11.07], [7.394, 4.746, 9.592], [6.654, 5.325, 5.88], [0.143, 4.989, 11.492], [2.307, 5.9, 5.619], [6.117, 7.909, 5.239], [4.854, 5.028, 11.136], [0.992, 3.598, 6.812], [4.048, 4.164, 10.013], [8.722, 7.001, 5.41], [10.373, 7.326, 10.452], [6.251, 1.048, 8.386], [8.091, 9.01, 7.692], [3.95, 6.325, 11.598], [3.432, 8.661, 8.264], [2.23, 0.857, 10.562], [4.192, 1.813, 15.372], [0.709, 1.144, 8.26], [7.565, 3.508, 10.58], [4.889, 4.062, 7.392], [9.569, 6.096, 11.046], [2.571, 5.163, 8.093], [4.986, 8.916, 5.864], [4.022, 1.546, 12.386], [1.613, 0.194, 9.231], [10.173, 9.197, 12.348], [0.806, 8.001, 5.372], [0.138, 6.085, 7.037], [6.625, 2.439, 6.241], [0.272, 5.965, 17.485], [8.19, 1.083, 10.281], [8.755, 6.448, 12.411], [1.872, 3.075, 11.828], [8.67, 5.691, 9.785], [3.447, 7.822, 11.332], [2.778, 10.134, 8.257], [0.495, 8.628, 11.113], [1.266, 2.675, 8.147], [3.678, 4.028, 8.458], [6.469, 0.862, 6.761], [1.934, 8.173, 11.842], [5.743, 9.563, 12.108], [9.824, 2.527, 11.628], [7.447, 4.266, 8.021], [7.717, 10.283, 6.705], [4.834, 8.659, 7.47], [3.55, 8.438, 5.177], [6.968, 0.28, 9.651], [1.484, 5.181, 6.867], [7.299, 7.582, 7.455], [5.329, 4.276, 16.269], [7.684, 9.407, 9.182], [10.347, 0.519, 15.149], [5.354, 0.035, 5.836], [6.851, 8.39, 11.961], [2.321, 7.546, 5.799], [8.619, 10.375, 18.006], [8.096, 2.427, 18.013], [3.715, 4.373, 23.772], [6.16, 7.868, 23.819], [7.801, 0.974, 20.173], [6.48, 6.116, 22.007], [7.597, 0.868, 22.287], [2.748, 4.321, 20.245], [3.759, 6.112, 21.811], [10.424, 0.84, 19.894], [2.648, 7.817, 19.976], [9.014, 9.615, 21.81], [7.598, 4.367, 22.293], [8.968, 7.868, 23.768], [3.714, 0.868, 23.762], [2.348, 7.865, 22.289], [6.155, 0.863, 23.812], [9.463, 6.877, 16.215], [5.241, 4.362, 19.693], [3.166, 9.203, 17.789], [9.398, 9.557, 19.662], [7.93, 7.726, 17.058], [8.962, 0.87, 23.764], [8.107, 8.547, 14.476], [9.11, 1.316, 16.385], [10.262, 6.115, 23.396], [0.545, 3.05, 19.081], [2.349, 4.367, 22.293], [5.013, 9.614, 23.391], [6.479, 2.618, 22.005], [1.234, 9.616, 22.009], [6.691, 4.204, 18.172], [5.06, 0.778, 19.857], [6.159, 4.363, 23.823], [1.077, 1.111, 17.442], [9.007, 2.621, 21.811], [5.011, 6.114, 23.399], [2.345, 0.868, 22.291], [3.758, 2.624, 21.812], [1.646, 7.606, 17.768], [7.6, 7.865, 22.292], [4.135, 2.648, 19.773], [1.23, 6.115, 22.002], [0.518, 8.105, 15.972], [5.556, 2.437, 18.0], [5.781, 9.496, 18.275], [9.102, 2.618, 19.776], [8.966, 4.373, 23.769], [3.762, 9.613, 21.806], [1.228, 2.616, 22.002], [2.476, 1.086, 19.93], [8.212, 2.808, 15.279], [7.193, 0.456, 16.054], [8.167, 4.95, 16.943], [1.407, 4.244, 17.567], [5.775, 6.143, 17.949], [10.261, 9.615, 23.398], [3.912, 5.972, 19.737], [0.91, 7.864, 23.819], [0.904, 0.868, 23.82], [5.01, 2.616, 23.398], [7.977, 8.111, 20.08], [0.909, 4.364, 23.819], [7.873, 4.186, 19.925], [3.718, 7.866, 23.761], [4.108, 9.387, 19.674], [10.26, 2.616, 23.396], [6.741, 7.789, 18.6], [3.108, 2.952, 18.048], [6.693, 0.785, 18.461], [6.484, 9.614, 21.999], [9.008, 6.118, 21.81], [4.092, 3.084, 16.524], [9.476, 5.381, 14.89], [7.406, 1.976, 12.676], [2.435, 3.728, 15.887], [5.189, 6.326, 15.747], [6.785, 9.65, 14.989], [0.771, 9.468, 14.055], [7.521, 7.353, 13.172], [10.316, 3.319, 16.438], [4.296, 8.877, 12.227], [3.264, 7.309, 15.99], [5.539, 2.406, 13.42], [6.432, 6.46, 14.147], [2.689, 10.002, 15.124], [5.21, 4.209, 12.454], [2.702, 5.835, 18.099], [5.155, 7.712, 19.984], [1.888, 1.55, 15.281], [3.685, 9.008, 16.066], [6.008, 10.329, 13.557], [0.262, 8.486, 18.846], [5.427, 8.718, 15.73]]}, "structure_after_r2SCAN": {"cell_angstrom": [10.5, 10.5, 29.0], "elements": "Si Si O O Si O O Si O Si Si Si O O O O Si Si O O O O Si O O O O O Si O Si O O O O O Si O Si O Si O O O O O O O O O Si O Si Si Si Si O Si O O O O O Si Si O O O O O O Si O O O O O O Hf O O O O O Hf O O Hf O Hf O O Hf O O O Hf Hf O Hf Hf O O Hf O O O O Hf Hf O Hf Hf Hf O O O O Hf O O O O O O O Hf O Hf Hf O O Hf O O O O Hf Hf Hf O Hf O O Ge O O O Lu Ge Lu Ge O O O Lu O O O O O Lu Ge O O O", "tags": "1001111011100101110100101010010110101001110001111110100011100001001110101122122121122222211111211212222112122221212111122211111121222121212111221111111111111111111111", "positions_angstrom": [[9.318, 4.351, 15.58], [10.06, 7.42, 6.276], [2.42, 7.739, 7.414], [3.644, 8.154, 9.766], [1.557, 1.728, 18.84], [0.623, 3.45, 9.424], [6.197, 5.581, 10.158], [6.4, 3.985, 6.822], [5.922, 10.568, 10.785], [2.646, 1.66, 11.886], [8.404, 2.291, 11.311], [7.18, 6.887, 5.97], [9.618, 8.591, 7.328], [1.797, 0.992, 13.112], [2.889, 2.609, 8.338], [0.709, 9.588, 9.865], [0.586, 3.479, 11.041], [7.5, 4.799, 9.564], [6.654, 5.325, 5.88], [0.138, 4.948, 11.484], [2.307, 5.9, 5.619], [6.117, 7.909, 5.239], [4.934, 5.076, 11.088], [0.992, 3.598, 6.812], [4.102, 4.198, 9.997], [8.722, 7.001, 5.41], [10.585, 7.287, 10.46], [6.251, 1.048, 8.386], [8.091, 9.01, 7.692], [4.02, 6.36, 11.582], [3.432, 8.661, 8.264], [2.348, 0.915, 10.488], [4.481, 1.975, 15.304], [0.709, 1.144, 8.26], [7.813, 3.625, 10.611], [4.889, 4.062, 7.392], [9.655, 6.1, 10.961], [2.571, 5.163, 8.093], [4.986, 8.916, 5.864], [4.17, 1.652, 12.311], [1.636, 0.217, 9.224], [10.242, 9.16, 12.381], [0.806, 8.001, 5.372], [0.138, 6.085, 7.037], [6.625, 2.439, 6.241], [0.612, 6.214, 17.277], [8.262, 1.162, 10.161], [8.793, 6.456, 12.287], [2.01, 3.163, 11.738], [8.758, 5.796, 9.666], [3.54, 7.87, 11.338], [2.778, 10.134, 8.257], [0.58, 8.631, 11.138], [1.266, 2.675, 8.147], [3.678, 4.028, 8.458], [6.469, 0.862, 6.761], [2.047, 8.281, 11.889], [5.854, 9.631, 12.077], [9.995, 2.426, 11.6], [7.447, 4.266, 8.021], [7.717, 10.283, 6.705], [4.834, 8.659, 7.47], [3.55, 8.438, 5.177], [7.024, 0.319, 9.622], [1.484, 5.181, 6.867], [7.299, 7.582, 7.455], [5.661, 4.469, 16.138], [7.705, 9.419, 9.185], [10.648, 0.699, 15.074], [5.354, 0.035, 5.836], [6.998, 8.504, 11.898], [2.321, 7.546, 5.799], [8.983, 10.67, 17.833], [8.448, 2.686, 17.844], [4.129, 4.644, 23.598], [6.574, 8.139, 23.645], [8.192, 1.239, 20.01], [6.894, 6.387, 21.833], [8.011, 1.139, 22.113], [3.134, 4.596, 20.082], [4.173, 6.384, 21.637], [10.809, 1.102, 19.696], [3.04, 8.068, 19.852], [9.428, 9.886, 21.636], [8.012, 4.638, 22.119], [9.382, 8.139, 23.594], [4.128, 1.14, 23.588], [2.763, 8.136, 22.115], [6.569, 1.134, 23.638], [9.747, 7.106, 16.016], [5.624, 4.642, 19.534], [3.522, 9.456, 17.66], [9.77, 9.823, 19.463], [8.372, 8.029, 17.009], [9.376, 1.141, 23.59], [8.326, 8.62, 14.391], [9.341, 1.541, 16.177], [10.676, 6.387, 23.222], [0.916, 3.322, 18.904], [2.763, 4.638, 22.119], [5.428, 9.885, 23.217], [6.893, 2.889, 21.831], [1.648, 9.888, 21.835], [7.046, 4.451, 18.004], [5.43, 1.031, 19.717], [6.573, 4.634, 23.649], [1.572, 1.411, 17.28], [9.422, 2.892, 21.637], [5.425, 6.385, 23.225], [2.759, 1.139, 22.118], [4.172, 2.895, 21.638], [1.955, 7.832, 17.538], [8.014, 8.136, 22.119], [4.515, 2.921, 19.598], [1.644, 6.386, 21.828], [0.798, 8.338, 15.808], [5.926, 2.688, 17.898], [6.168, 9.741, 18.156], [9.473, 2.881, 19.592], [9.38, 4.644, 23.595], [4.176, 9.884, 21.632], [1.642, 2.887, 21.828], [2.855, 1.401, 19.788], [8.478, 3.071, 15.109], [7.473, 0.641, 15.873], [8.525, 5.215, 16.771], [1.73, 4.493, 17.354], [6.103, 6.403, 17.765], [10.675, 9.886, 23.224], [4.27, 6.24, 19.555], [1.324, 8.135, 23.645], [1.319, 1.139, 23.646], [5.425, 2.887, 23.224], [8.353, 8.384, 19.924], [1.323, 4.635, 23.645], [8.258, 4.45, 19.755], [4.132, 8.138, 23.587], [4.49, 9.626, 19.52], [10.674, 2.888, 23.222], [7.095, 8.023, 18.462], [3.473, 3.282, 17.899], [7.038, 1.04, 18.336], [6.899, 9.886, 21.825], [9.422, 6.389, 21.636], [4.38, 3.326, 16.356], [9.788, 5.61, 14.686], [7.575, 1.953, 12.611], [2.782, 3.99, 15.684], [5.321, 6.511, 15.655], [7.053, 9.776, 14.888], [1.044, 9.618, 13.928], [7.681, 7.454, 13.082], [10.642, 3.558, 16.235], [4.432, 8.896, 12.224], [3.452, 7.616, 15.825], [5.725, 2.48, 13.339], [6.584, 6.604, 14.084], [2.985, 10.255, 14.987], [5.345, 4.286, 12.407], [3.056, 6.089, 17.901], [5.533, 7.952, 19.846], [2.149, 1.772, 15.119], [3.993, 9.287, 15.937], [6.129, 10.392, 13.522], [0.656, 8.779, 18.68], [5.725, 8.872, 15.709]]}, "run_times": ["melt and quench of 2 cells with the learned potential PET-MAD, 64 runs (166 atoms): 2,081 to 5,269 s each on 4 vCPUs (AMD EPYC, Intel Xeon).", "r²SCAN relaxation, 128 runs (166 atoms): 111 to 739 s each on 16 vCPUs (AMD EPYC, Intel Xeon).", "HSE06 single point, 4 runs (166 atoms): 415 to 2,049 s each on 16 vCPUs (AMD EPYC, Intel Xeon)."]}